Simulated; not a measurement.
{"formula": "GaSnMoO6", "space_group": "P4_2nm", "property": "magnetic ordering temperature, exchange couplings and magnons", "method": {"name": "r²SCAN+U (U = 2.7 eV on Mo) fit to collinear orders' energies, with a classical Monte Carlo", "program": "The DFT code and UppASD 6.0.2", "known_error": "On oxides and fluorides with a U it was mostly too low, and came within a quarter of the measured ordering temperature for 7 of 9 in our first test but only 1 of 11 in a second, where it gave 0.1 to 2 times the measured one, and it was far too high for a ferromagnetic iodide."}, "notes": ["The couplings are from the energies of collinear orders, with the relaxed crystal held. 14 runs were made, in cells of up to 36 atoms. The k-meshes have 24 to 75 points.", "The magnons are from linear spin-wave theory without anisotropy.", "The Curie–Weiss temperature is much rougher than an ordering temperature, and can have the wrong sign where couplings compete.", "A coupling's neighbours are the number of such pairs that an atom of its first site has, on average.", "With the same couplings, quantum spins S would have mean-field and Curie–Weiss temperatures (S + 1)/S times as large as these classical ones.", "With a U the couplings and magnons may still be too strong. Classical spins order too low, which can hide that in the temperature.", "The values leave out spin–orbit coupling.", "The remaining notes are on the crystal's structure and ground state.", "The gap in r²SCAN+U may be too narrow, but a U on Mo or W can also open a gap in a crystal that is really a metal.", "r²SCAN+U can choose the wrong magnetic order, or give one to a crystal that really has none.", "A U can give moments to a compound with one d electron that really has none, as it does the metal SrVO₃, and VO₂, whose ions really pair."], "structure": {"cell": {"a": 4.612, "c": 9.358}, "sites": [["Ga", "2a", 0, 0, 0], ["Sn", "2a", 0, 0, 0.334], ["Mo", "2a", 0, 0, 0.6672], ["O", "4c", 0.1885, 0.1885, 0.8338], ["O", "4c", 0.1989, 0.1989, 0.5057], ["O", "4c", 0.2032, 0.2032, 0.163]], "relaxed_in": "r²SCAN+U (U = 2.7 eV on Mo)", "starting_structure": "a calculated one from the Alexandria database"}, "values": {"neel_temperature_K": 38, "mean_field_temperature_K": 50, "curie_weiss_temperature_K": -52, "model_keeps_the_order": true, "magnon_bandwidth_meV": 26, "fastest_magnon_speed_km_per_s": 19, "slowest_magnon_speed_km_per_s": 9.0, "mean_spins_with_what_they_induce_μB": {"Mo": 1.0}, "chief_couplings": [{"pair": "Mo–Mo", "distance_Å": 5.7, "neighbours": 4, "spins": "opposed", "J_meV": -2.14}, {"pair": "Mo–Mo", "distance_Å": 5.7, "neighbours": 4, "spins": "opposed", "J_meV": -1.16}, {"pair": "Mo–Mo", "distance_Å": 6.52, "neighbours": 2, "spins": "parallel", "J_meV": -0.08}]}, "ground_state": {"method": "r²SCAN+U", "program": "dft", "energy_above_hull_meV_per_atom": 14, "magnetic_order": "antiferromagnetic"}, "notes_on_the_results": {"notes": ["They are fitted to E = −Σ J e·e over pairs of unit vectors, so a positive J favours parallel spins. There are 5 couplings, out to 9.4 Å, which take in those of longer bonds. Of the couplings, 2 are too small to tell from none, and taken as none. The fit has no separate term for 4 bonds within that reach. The fit misses the energies by 0.06 meV per spin, where those energies span 13 meV per spin.", "All of one atom's couplings add up to: Mo +13.0 meV. In such a sum each counts as positive where it favours this order. In the model, parallel spins lie 13 meV per spin above this order, with the structure held.", "In the model this order is stable against every small turn, so no spiral, canting or other order lies lower."]}, "run_times": {"this_property": ["r²SCAN+U single point, 9 runs (spin-polarised): from 24 s (18 atoms, 75 k-points) to 62 s (36 atoms, 32 k-points) on 4 vCPUs (AMD EPYC), summing to 7.0 min.", "r²SCAN+U single point, 5 runs (36 atoms, spin-polarised): from 18 s (24 k-points) to 30 s (32 k-points) on 16 vCPUs (AMD EPYC), summing to 1.8 min.", "UppASD, classical Heisenberg Monte Carlo temperature scan with the model's ground state and spin waves (2 spins and 10 couplings per cell, supercells of some thousands of spins): 16 s on 16 vCPUs (Intel Xeon).", "Together these used 60 vCPU-minutes."]}}